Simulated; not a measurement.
{"material": "amorphous Si₇₃H₂₇ at 1.914 g/cm³", "family": "covalent amorphous films", "design": {"base": "Si", "second": "H", "second_percent": 27, "third": null, "third_percent": 0, "fourth": null, "fourth_percent": 0, "packing": 87}, "nominal_atomic_percent": {"H": 27.0, "Si": 73.0}, "method": "One cell of this glass, which learned potentials quenched from the melt and DFT then relaxed. One cell's values scatter about the glass's. Springs hindered gas molecules from forming while it was hot, and where there is Si they also hinder any O from bonding to C or H. The density is an input. So fast a quench leaves far more dangling bonds than a real film has, and the composition may really crystallise or unmix. VASP then calculated the cells in r²SCAN+rVV10 at one k-point, without spin. A cell counts as relaxed if no force is over 0.15 eV/Å. A learned potential proposes how the ions follow a strain or a field, and directions in which it slides are pinned. That can leave one cell's modulus a fifth too high. The moduli are Voigt's averages, an upper bound. Neighbours are counted within 0.4 Å of the sum of their covalent radii but not across four-membered rings, and their means are over the atoms other than hydrogen. The mean bond length averages each kind of bond's median, and leaves out bonds to hydrogen. The formation energy is from the elements' crystals and molecules, whose runs had their own cutoff and k-meshes, with no correction. The electrons' responses are plain r²SCAN's. The spectrum is of independent electrons on a finer mesh, with the empty bands raised by HSE06's shift. The index is at 633 nm, from ε∞ in a finite field, with that spectrum's dispersion. A defect's absorption can pull a cell's index below √ε∞.", "check_against_measurements": {"summary": "Against measurements on deposited films, at their measured densities, this method's mean error, and its root-mean-square error in a change, were: Young's modulus 15% high and 31% (9 cases, and 4 with no value); index 31% high and 76% (10 cases, and 7 with no value); dielectric constant κ 4% low and 23% (13 cases, and 1 with no value). Over amorphous materials of all sorts, they were 1% high and 2% for 50 bond lengths, and 1% high and 13% for 53 coordination numbers. The index did no better than predicting no change. No formation energy or thermal conductivity was compared.", "properties": {"Young's modulus": {"bar": "missed, with an error in a change of 31%, against a bar of 22% and 143% for predicting no change", "least_change_taken_as_resolved": "37%"}, "dielectric constant κ": {"bar": "missed, with an error in a change of 23%, against a bar of 15% and 40% for predicting no change", "least_change_taken_as_resolved": "27%"}, "mean bond length": {"bar": "missed, with an error in a change of 2.7% among films, against a bar of 2% and 22% for predicting no change", "least_change_taken_as_resolved": "4%"}, "mean coordination number": {"bar": "missed, with an error in a change of 13% (15% among films), against a bar of 10% and 69% for predicting no change", "least_change_taken_as_resolved": "17%"}}, "failed": {"refractive index": "an error in a change of 76%, against a bar of 3.5% and 18% for predicting no change"}}, "caution": "Some of these results are doubtful; see the notes after them.", "atoms_in_the_cell": {"H": 34, "Si": 91}, "density_g_per_cm3": 1.914, "youngs_modulus_gpa": 68.545, "mean_coordination": 4.0, "mean_bond_length_angstrom": 2.349, "formation_energy_ev_per_atom": 0.201, "pressure_gpa": 0.959, "static_dielectric_constant": 9.689, "refractive_index": 3.412, "bulk_modulus_gpa": 45.134, "shear_modulus_gpa": 27.487, "electronic_dielectric_constant": 8.836, "hse06_gap_between_levels_at_gamma_ev": 1.679, "failures": [], "structure_from_the_learned_potential": {"cubic_cell_side_angstrom": 13.098, "positions_angstrom": {"H": [[8.544, 1.913, 2.094], [5.671, 6.025, 0.549], [7.393, 6.467, 3.222], [0.558, 9.611, 2.153], [1.959, 11.873, 5.475], [2.587, 1.129, 6.921], [4.958, 8.651, 5.256], [3.983, 12.482, 4.352], [12.947, 2.094, 5.566], [6.873, 9.896, 5.815], [4.056, 12.371, 2.15], [12.291, 0.913, 4.353], [2.862, 11.079, 7.712], [6.183, 1.939, 1.601], [9.314, 4.62, 6.357], [4.809, 3.389, 5.397], [4.612, 1.248, 6.559], [10.671, 2.987, 2.047], [2.015, 9.272, 7.93], [6.649, 4.567, 7.666], [1.411, 5.15, 4.406], [8.881, 6.829, 5.704], [3.309, 4.635, 2.533], [12.397, 4.193, 1.834], [7.122, 4.04, 1.275], [7.896, 0.595, 4.267], [9.522, 7.338, 2.789], [8.461, 2.454, 6.035], [11.692, 6.873, 4.287], [5.194, 7.006, 3.424], [2.791, 0.903, 2.67], [3.34, 6.981, 4.595], [6.943, 12.496, 2.606], [10.673, 5.306, 1.256]], "Si": [[4.697, 10.852, 12.751], [1.96, 8.382, 6.744], [2.748, 7.445, 10.467], [0.534, 9.114, 5.113], [7.25, 3.678, 8.718], [3.289, 5.842, 8.869], [6.688, 7.765, 7.625], [8.525, 8.218, 6.135], [12.291, 11.77, 2.098], [9.778, 2.081, 1.279], [2.889, 6.561, 12.627], [11.654, 3.311, 8.187], [12.979, 10.309, 10.018], [1.902, 1.985, 7.927], [11.11, 0.108, 11.68], [3.909, 7.725, 5.752], [5.256, 1.532, 0.504], [4.863, 7.265, 0.416], [1.504, 6.257, 7.464], [10.389, 4.768, 11.291], [1.114, 6.912, 1.029], [0.705, 3.646, 11.811], [12.195, 12.527, 4.305], [7.16, 11.51, 1.514], [7.301, 12.987, 7.246], [4.983, 8.17, 2.523], [5.679, 9.782, 8.328], [10.376, 6.189, 0.094], [3.056, 1.614, 1.388], [0.572, 11.416, 5.775], [9.228, 1.182, 10.722], [3.138, 10.786, 11.076], [4.904, 6.27, 7.207], [9.688, 8.563, 8.173], [2.547, 3.839, 1.523], [8.049, 12.474, 5.106], [6.916, 9.426, 2.615], [8.114, 7.424, 9.483], [9.138, 3.011, 12.272], [6.188, 12.589, 12.778], [3.352, 9.614, 3.179], [7.452, 11.343, 8.945], [10.226, 1.422, 8.517], [10.774, 9.859, 2.385], [0.083, 8.327, 12.611], [1.292, 8.572, 2.926], [1.089, 10.371, 12.072], [6.653, 10.689, 4.568], [9.649, 9.783, 12.353], [5.217, 3.4, 12.097], [3.39, 11.195, 1.536], [10.893, 10.979, 10.801], [3.031, 4.265, 12.393], [11.216, 7.026, 7.434], [8.278, 1.991, 7.444], [3.022, 13.046, 10.708], [0.102, 1.325, 11.415], [10.752, 13.084, 0.865], [5.056, 0.16, 7.466], [9.367, 11.23, 1.087], [1.861, 0.554, 12.764], [7.176, 12.914, 10.67], [12.837, 6.41, 8.932], [0.431, 4.615, 0.967], [8.115, 7.405, 2.318], [3.538, 3.543, 8.56], [9.697, 10.778, 8.85], [11.085, 8.409, 0.457], [4.376, 9.082, 10.143], [8.119, 6.563, 0.098], [11.678, 7.935, 5.34], [12.385, 4.457, 10.11], [10.871, 12.369, 7.653], [8.855, 5.217, 9.518], [5.359, 2.9, 9.843], [7.908, 8.328, 11.662], [4.209, 11.147, 7.085], [0.303, 3.017, 6.638], [4.327, 11.093, 4.765], [1.11, 0.478, 9.43], [0.461, 8.059, 10.321], [1.724, 4.682, 5.788], [5.114, 0.631, 9.763], [7.241, 4.362, 12.92], [5.695, 8.868, 12.065], [4.028, 4.223, 6.359], [0.032, 11.84, 8.144], [10.129, 4.984, 7.551], [10.276, 11.777, 5.409], [10.062, 9.502, 4.724], [1.224, 11.752, 0.822]]}}, "structure_relaxed_by_dft": {"cubic_cell_side_angstrom": 13.098, "positions_angstrom": {"H": [[8.546, 1.885, 2.083], [5.68, 6.022, 0.54], [7.407, 6.462, 3.178], [0.517, 9.615, 2.136], [1.959, 11.882, 5.479], [2.604, 1.118, 6.957], [4.939, 8.668, 5.284], [4.007, 12.495, 4.338], [12.977, 2.042, 5.6], [6.877, 9.836, 5.806], [4.052, 12.378, 2.136], [12.28, 0.941, 4.319], [2.845, 11.069, 7.696], [6.214, 1.94, 1.596], [9.284, 4.603, 6.397], [4.837, 3.369, 5.432], [4.607, 1.265, 6.596], [10.668, 2.997, 2.032], [1.959, 9.245, 7.981], [6.698, 4.557, 7.645], [1.423, 5.191, 4.426], [8.931, 6.859, 5.647], [3.374, 4.667, 2.502], [12.41, 4.206, 1.87], [7.147, 4.087, 1.291], [7.885, 0.567, 4.271], [9.544, 7.359, 2.74], [8.413, 2.424, 6.03], [11.718, 6.857, 4.281], [5.189, 6.994, 3.438], [2.818, 0.903, 2.68], [3.296, 7.011, 4.613], [6.848, 12.477, 2.637], [10.679, 5.333, 1.252]], "Si": [[4.675, 10.862, 12.731], [1.94, 8.377, 6.775], [2.722, 7.454, 10.471], [0.519, 9.117, 5.135], [7.263, 3.67, 8.72], [3.279, 5.836, 8.899], [6.682, 7.751, 7.599], [8.519, 8.231, 6.098], [12.318, 11.775, 2.086], [9.781, 2.075, 1.27], [2.882, 6.578, 12.635], [11.666, 3.301, 8.19], [12.961, 10.301, 10.03], [1.904, 1.993, 7.946], [11.114, 0.101, 11.684], [3.893, 7.733, 5.776], [5.269, 1.544, 0.506], [4.872, 7.271, 0.409], [1.495, 6.237, 7.486], [10.406, 4.764, 11.295], [1.121, 6.918, 1.061], [0.712, 3.677, 11.838], [12.201, 12.554, 4.288], [7.126, 11.528, 1.52], [7.292, 12.958, 7.247], [4.986, 8.153, 2.528], [5.677, 9.774, 8.311], [10.389, 6.204, 0.078], [3.069, 1.617, 1.396], [0.567, 11.432, 5.769], [9.23, 1.171, 10.713], [3.125, 10.784, 11.051], [4.882, 6.271, 7.226], [9.68, 8.564, 8.149], [2.571, 3.842, 1.547], [8.052, 12.442, 5.105], [6.917, 9.419, 2.585], [8.108, 7.425, 9.468], [9.136, 3.006, 12.262], [6.177, 12.597, 12.778], [3.362, 9.611, 3.163], [7.446, 11.321, 8.944], [10.233, 1.415, 8.505], [10.788, 9.881, 2.372], [0.095, 8.318, 12.624], [1.286, 8.606, 2.927], [1.086, 10.362, 12.06], [6.651, 10.649, 4.566], [9.619, 9.814, 12.362], [5.222, 3.406, 12.092], [3.39, 11.197, 1.522], [10.88, 10.982, 10.806], [3.039, 4.278, 12.409], [11.216, 7.019, 7.446], [8.265, 1.966, 7.445], [3.018, 13.046, 10.706], [0.09, 1.342, 11.432], [10.755, 13.078, 0.872], [5.046, 0.151, 7.469], [9.34, 11.258, 1.113], [1.874, 0.574, 12.757], [7.183, 12.891, 10.677], [12.823, 6.392, 8.94], [0.453, 4.616, 1.013], [8.127, 7.412, 2.281], [3.541, 3.546, 8.572], [9.693, 10.772, 8.851], [11.088, 8.441, 0.437], [4.359, 9.081, 10.12], [8.123, 6.576, 0.055], [11.678, 7.909, 5.347], [12.401, 4.443, 10.118], [10.866, 12.36, 7.647], [8.863, 5.212, 9.536], [5.367, 2.894, 9.837], [7.895, 8.355, 11.634], [4.193, 11.137, 7.074], [0.317, 3.015, 6.634], [4.322, 11.095, 4.75], [1.096, 0.484, 9.439], [0.431, 8.048, 10.326], [1.747, 4.678, 5.792], [5.12, 0.622, 9.773], [7.252, 4.369, 12.921], [5.68, 8.877, 12.042], [4.049, 4.222, 6.372], [0.023, 11.826, 8.156], [10.13, 4.979, 7.566], [10.297, 11.782, 5.4], [10.094, 9.499, 4.723], [1.231, 11.758, 0.798]]}}, "notes_on_the_results": {"known_limit": "A later test found that the cells of amorphous Si₇₃H₂₇ at 1.914 g/cm³ (a packing of 87) have partly unmixed. On average, Si is 92% of the atoms in a cell's richer half and 55% in the other, where a random mix would give about 79% and 67%. The means over the cells may therefore depend on their size, and needn't be a uniform film's. "}, "run_times": ["melt and quenches on learned NEPs in LAMMPS, and an anneal on PET-MAD-S 1.6, 6 runs (125 to 126 atoms): 5,116 to 5,196 s each on 4 vCPUs (AMD EPYC).", "r²SCAN+rVV10 relaxation in VASP, 6 runs (125 to 126 atoms): 371 to 806 s each on 16 vCPUs (AMD EPYC, Intel Xeon).", "r²SCAN response to a field in VASP, 4 runs (125 to 126 atoms): 660 to 1,163 s each on 16 vCPUs (AMD EPYC, Intel Xeon).", "r²SCAN+rVV10 force constants in VASP, 4 runs (125 to 126 atoms): 527 to 681 s each on 16 vCPUs (AMD EPYC).", "r²SCAN+rVV10 elastic constants in VASP, 6 runs (125 to 126 atoms): 530 to 1,043 s each on 16 vCPUs (AMD EPYC, Intel Xeon).", "HSE06 levels in VASP, 4 runs (125 to 126 atoms): 103 to 147 s each on 16 vCPUs (AMD EPYC, Intel Xeon).", "r²SCAN optical spectrum in VASP, 4 runs (125 to 126 atoms): 356 to 466 s each on 16 vCPUs (AMD EPYC).", "r²SCAN response to a field in VASP (again, by damped steps, as the Born charges had missed their sum rule) (126 atoms): 2,106 s on 16 vCPUs (AMD EPYC)."]}